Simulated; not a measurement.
{"material": "amorphous Ti₀.₆Ga₀.₄O₁.₈ on GaN", "family": "amorphous insulators on GaN and silicon carbide", "design": {"channel": "GaN", "host": "Ti", "guest": "Ga", "share": 0.4, "nitrogen": 0}, "what": "one periodic stack of amorphous Ti₀.₆Ga₀.₄O₁.₈ and GaN(0001), with two interfaces", "formula": "Ga136Ti24H18N120O81", "method": "Quenched from the melt with the learned potential PET-MAD, and partly relaxed in r²SCAN with the channel's inner planes held. The barriers use this stack's line-up, HSE06 edges for the channel, and dielectric-dependent PBE0 edges for the vibrating glass. The channel is two mirrored halves, whose backs are capped with hydrogen and face each other across a gap.", "check_against_measurements": {"summary": "Barriers for holes were compared with 18 photoemission values from three groups, mostly of simple oxides on GaN. A change of insulator within one group's values was 0.63 eV off, against 1.03 eV for predicting no change, but among the metal oxides alone it was hardly better than predicting no change. Barriers for electrons failed the same check (1.6 eV off, no better than no change), and oxynitrides, the interface's own dipole and the other properties are unchecked.", "properties": {"barrier for holes": {"bar": "missed, with an error in a change of 0.63 eV, where 0.5 was allowed and predicting no change gives 1.03", "least_change_taken_as_resolved": "0.65 eV"}}, "failed": {"barrier for electrons": "an error in a change of 1.63 eV, against a bar of 0.50 and 1.60 for predicting no change"}}, "caveats": ["The hybrid's gaps of these glasses can miss those of real films by about 2 eV either way. Silica's is 9.9 eV against a measured 8.9 (Afanas'ev and Stesmans, 2000), and MgO's barriers on GaN are 2.3 eV for holes and 0.1 for electrons, against a measured 1.2 and 2.8 (Supardan and colleagues, 2019)."], "caution": "Some of these results are doubtful; see the notes after them.", "against_photoemission": "This very pair wasn't compared. In the check's TiO₂ on GaN, the insulator's conduction edge over the channel's valence edge is 0.53 eV above one group's measured value, and the barrier for holes is 0.34 eV above one group's measured value. This design may miss by another amount.", "quench_ps": 13.8, "barriers_ev": {"electrons": 1.179, "holes": 0.823}, "r2scan_gap_at_one_k_point_ev": 2.155, "largest_force_left_ev_angstrom": 0.072, "structure_from_learned_potential": {"lattice_angstrom": [[9.567, 5.524, 0.0], [-9.567, 5.524, 0.0], [0.0, 0.0, 46.02]], "sites_fractional": [["Ga", 0.9981, 0.5062, 0.6117], ["Ga", 0.1658, 0.8339, 0.6096], ["Ga", 0.9988, 0.0002, 0.6082], ["Ga", 0.1667, 0.3359, 0.6097], ["Ga", 0.3311, 0.6685, 0.608], ["Ga", 0.3289, 0.1664, 0.6105], ["Ga", 0.4969, 0.5009, 0.6094], ["Ga", 0.6647, 0.8302, 0.6085], ["Ga", 0.502, 0.0028, 0.6118], ["Ga", 0.6631, 0.3338, 0.6102], ["Ga", 0.8267, 0.6653, 0.6097], ["Ga", 0.8335, 0.169, 0.6081], ["N", 0.1633, 0.6674, 0.5953], ["N", 0.335, 0.0021, 0.5967], ["N", 0.1661, 0.1689, 0.5951], ["N", 0.3317, 0.5016, 0.5952], ["N", 0.4991, 0.8355, 0.5959], ["N", 0.4959, 0.3327, 0.5964], ["N", 0.662, 0.6649, 0.5947], ["N", 0.8313, 0.9986, 0.5948], ["N", 0.6656, 0.1693, 0.5959], ["N", 0.8302, 0.4996, 0.5962], ["N", 0.9965, 0.8307, 0.5961], ["N", 0.0004, 0.34, 0.5966], ["Ga", 0.1656, 0.6663, 0.5532], ["Ga", 0.3342, 0.0005, 0.5539], ["Ga", 0.1672, 0.1673, 0.5531], ["Ga", 0.3332, 0.4999, 0.5531], ["Ga", 0.5, 0.8342, 0.5535], ["Ga", 0.4994, 0.3331, 0.5537], ["Ga", 0.6661, 0.6663, 0.5529], ["Ga", 0.8331, 0.9996, 0.5529], ["Ga", 0.666, 0.1669, 0.5535], ["Ga", 0.8332, 0.4997, 0.5538], ["Ga", 0.9995, 0.8326, 0.5535], ["Ga", 0.0005, 0.3351, 0.5538], ["N", 0.0, 0.5, 0.5393], ["N", 0.1667, 0.8333, 0.5393], ["N", 0.0, 0.0, 0.5393], ["N", 0.1667, 0.3333, 0.5393], ["N", 0.3333, 0.6667, 0.5393], ["N", 0.3333, 0.1667, 0.5393], ["N", 0.5, 0.5, 0.5393], ["N", 0.6667, 0.8333, 0.5393], ["N", 0.5, 0.0, 0.5393], ["N", 0.6667, 0.3333, 0.5393], ["N", 0.8333, 0.6667, 0.5393], ["N", 0.8333, 0.1667, 0.5393], ["Ga", 0.0, 0.5, 0.4968], ["Ga", 0.1667, 0.8333, 0.4968], ["Ga", 0.0, 0.0, 0.4968], ["Ga", 0.1667, 0.3333, 0.4968], ["Ga", 0.3333, 0.6667, 0.4968], ["Ga", 0.3333, 0.1667, 0.4968], ["Ga", 0.5, 0.5, 0.4968], ["Ga", 0.6667, 0.8333, 0.4968], ["Ga", 0.5, 0.0, 0.4968], ["Ga", 0.6667, 0.3333, 0.4968], ["Ga", 0.8333, 0.6667, 0.4968], ["Ga", 0.8333, 0.1667, 0.4968], ["N", 0.1667, 0.6667, 0.4829], ["N", 0.3333, 1.0, 0.4829], ["N", 0.1667, 0.1667, 0.4829], ["N", 0.3333, 0.5, 0.4829], ["N", 0.5, 0.8333, 0.4829], ["N", 0.5, 0.3333, 0.4829], ["N", 0.6667, 0.6667, 0.4829], ["N", 0.8333, 1.0, 0.4829], ["N", 0.6667, 0.1667, 0.4829], ["N", 0.8333, 0.5, 0.4829], ["N", 0.0, 0.8333, 0.4829], ["N", 1.0, 0.3333, 0.4829], ["Ga", 0.1667, 0.6667, 0.4404], ["Ga", 0.3333, 1.0, 0.4404], ["Ga", 0.1667, 0.1667, 0.4404], ["Ga", 0.3333, 0.5, 0.4404], ["Ga", 0.5, 0.8333, 0.4404], ["Ga", 0.5, 0.3333, 0.4404], ["Ga", 0.6667, 0.6667, 0.4404], ["Ga", 0.8333, 1.0, 0.4404], ["Ga", 0.6667, 0.1667, 0.4404], ["Ga", 0.8333, 0.5, 0.4404], ["Ga", 0.0, 0.8333, 0.4404], ["Ga", 1.0, 0.3333, 0.4404], ["N", 0.0, 0.5, 0.4265], ["N", 0.1667, 0.8333, 0.4265], ["N", 0.0, 0.0, 0.4265], ["N", 0.1667, 0.3333, 0.4265], ["N", 0.3333, 0.6667, 0.4265], ["N", 0.3333, 0.1667, 0.4265], ["N", 0.5, 0.5, 0.4265], ["N", 0.6667, 0.8333, 0.4265], ["N", 0.5, 0.0, 0.4265], ["N", 0.6667, 0.3333, 0.4265], ["N", 0.8333, 0.6667, 0.4265], ["N", 0.8333, 0.1667, 0.4265], ["Ga", 0.0, 0.5, 0.3839], ["Ga", 0.1667, 0.8333, 0.3839], ["Ga", 0.0, 0.0, 0.3839], ["Ga", 0.1667, 0.3333, 0.3839], ["Ga", 0.3333, 0.6667, 0.3839], ["Ga", 0.3333, 0.1667, 0.3839], ["Ga", 0.5, 0.5, 0.3839], ["Ga", 0.6667, 0.8333, 0.3839], ["Ga", 0.5, 0.0, 0.3839], ["Ga", 0.6667, 0.3333, 0.3839], ["Ga", 0.8333, 0.6667, 0.3839], ["Ga", 0.8333, 0.1667, 0.3839], ["N", 0.1667, 0.6667, 0.37], ["N", 0.3333, 1.0, 0.37], ["N", 0.1667, 0.1667, 0.37], ["N", 0.3333, 0.5, 0.37], ["N", 0.5, 0.8333, 0.37], ["N", 0.5, 0.3333, 0.37], ["N", 0.6667, 0.6667, 0.37], ["N", 0.8333, 1.0, 0.37], ["N", 0.6667, 0.1667, 0.37], ["N", 0.8333, 0.5, 0.37], ["N", 0.0, 0.8333, 0.37], ["N", 1.0, 0.3333, 0.37], ["H", 0.3333, 1.0, 0.3479], ["H", 0.1667, 0.1667, 0.3479], ["H", 0.3333, 0.5, 0.3479], ["H", 0.5, 0.8333, 0.3479], ["H", 0.6667, 0.6667, 0.3479], ["H", 0.6667, 0.1667, 0.3479], ["H", 0.8333, 0.5, 0.3479], ["H", 0.0, 0.8333, 0.3479], ["H", 1.0, 0.3333, 0.3479], ["Ga", 1.0, 0.4991, 0.0002], ["Ga", 0.1664, 0.8327, 0.9997], ["Ga", 0.9937, 0.0011, 0.0005], ["Ga", 0.1666, 0.3344, 0.9998], ["Ga", 0.3275, 0.6616, 0.9987], ["Ga", 0.3295, 0.1645, 0.0003], ["Ga", 0.4979, 0.5011, 0.9977], ["Ga", 0.6633, 0.8341, 0.001], ["Ga", 0.4972, 0.9996, 0.0007], ["Ga", 0.6638, 0.3305, 0.9999], ["Ga", 0.8298, 0.6657, 0.0069], ["Ga", 0.8286, 0.168, 0.0011], ["N", 0.164, 0.6657, 0.0137], ["N", 0.3296, 0.9999, 0.0149], ["N", 0.163, 0.1658, 0.0137], ["N", 0.3319, 0.4979, 0.0141], ["N", 0.4942, 0.8296, 0.0136], ["N", 0.4978, 0.3337, 0.0125], ["N", 0.6648, 0.6679, 0.0147], ["N", 0.8286, 0.0001, 0.0146], ["N", 0.6626, 0.1658, 0.0151], ["N", 0.833, 0.5, 0.0141], ["N", 0.998, 0.8346, 0.0132], ["N", 0.9989, 0.3322, 0.0142], ["Ga", 0.1671, 0.6667, 0.0561], ["Ga", 0.3333, 0.0004, 0.0566], ["Ga", 0.1668, 0.1673, 0.0563], ["Ga", 0.3334, 0.4999, 0.056], ["Ga", 0.4985, 0.8326, 0.0561], ["Ga", 0.4997, 0.3337, 0.0556], ["Ga", 0.6646, 0.6666, 0.0572], ["Ga", 0.8326, 0.0001, 0.0567], ["Ga", 0.6659, 0.1662, 0.0568], ["Ga", 0.8336, 0.4984, 0.0571], ["Ga", 0.0017, 0.8352, 0.0569], ["Ga", 0.0004, 0.3329, 0.0564], ["N", 0.0, 0.5, 0.0703], ["N", 0.1667, 0.8333, 0.0703], ["N", 0.0, 0.0, 0.0703], ["N", 0.1667, 0.3333, 0.0703], ["N", 0.3333, 0.6667, 0.0703], ["N", 0.3333, 0.1667, 0.0703], ["N", 0.5, 0.5, 0.0703], ["N", 0.6667, 0.8333, 0.0703], ["N", 0.5, 0.0, 0.0703], ["N", 0.6667, 0.3333, 0.0703], ["N", 0.8333, 0.6667, 0.0703], ["N", 0.8333, 0.1667, 0.0703], ["Ga", 0.0, 0.5, 0.1129], ["Ga", 0.1667, 0.8333, 0.1129], ["Ga", 0.0, 0.0, 0.1129], ["Ga", 0.1667, 0.3333, 0.1129], ["Ga", 0.3333, 0.6667, 0.1129], ["Ga", 0.3333, 0.1667, 0.1129], ["Ga", 0.5, 0.5, 0.1129], ["Ga", 0.6667, 0.8333, 0.1129], ["Ga", 0.5, 0.0, 0.1129], ["Ga", 0.6667, 0.3333, 0.1129], ["Ga", 0.8333, 0.6667, 0.1129], ["Ga", 0.8333, 0.1667, 0.1129], ["N", 0.1667, 0.6667, 0.1268], ["N", 0.3333, 1.0, 0.1268], ["N", 0.1667, 0.1667, 0.1268], ["N", 0.3333, 0.5, 0.1268], ["N", 0.5, 0.8333, 0.1268], ["N", 0.5, 0.3333, 0.1268], ["N", 0.6667, 0.6667, 0.1268], ["N", 0.8333, 1.0, 0.1268], ["N", 0.6667, 0.1667, 0.1268], ["N", 0.8333, 0.5, 0.1268], ["N", 0.0, 0.8333, 0.1268], ["N", 1.0, 0.3333, 0.1268], ["Ga", 0.1667, 0.6667, 0.1693], ["Ga", 0.3333, 1.0, 0.1693], ["Ga", 0.1667, 0.1667, 0.1693], ["Ga", 0.3333, 0.5, 0.1693], ["Ga", 0.5, 0.8333, 0.1693], ["Ga", 0.5, 0.3333, 0.1693], ["Ga", 0.6667, 0.6667, 0.1693], ["Ga", 0.8333, 1.0, 0.1693], ["Ga", 0.6667, 0.1667, 0.1693], ["Ga", 0.8333, 0.5, 0.1693], ["Ga", 0.0, 0.8333, 0.1693], ["Ga", 1.0, 0.3333, 0.1693], ["N", 0.0, 0.5, 0.1832], ["N", 0.1667, 0.8333, 0.1832], ["N", 0.0, 0.0, 0.1832], ["N", 0.1667, 0.3333, 0.1832], ["N", 0.3333, 0.6667, 0.1832], ["N", 0.3333, 0.1667, 0.1832], ["N", 0.5, 0.5, 0.1832], ["N", 0.6667, 0.8333, 0.1832], ["N", 0.5, 0.0, 0.1832], ["N", 0.6667, 0.3333, 0.1832], ["N", 0.8333, 0.6667, 0.1832], ["N", 0.8333, 0.1667, 0.1832], ["Ga", 0.0, 0.5, 0.2257], ["Ga", 0.1667, 0.8333, 0.2257], ["Ga", 0.0, 0.0, 0.2257], ["Ga", 0.1667, 0.3333, 0.2257], ["Ga", 0.3333, 0.6667, 0.2257], ["Ga", 0.3333, 0.1667, 0.2257], ["Ga", 0.5, 0.5, 0.2257], ["Ga", 0.6667, 0.8333, 0.2257], ["Ga", 0.5, 0.0, 0.2257], ["Ga", 0.6667, 0.3333, 0.2257], ["Ga", 0.8333, 0.6667, 0.2257], ["Ga", 0.8333, 0.1667, 0.2257], ["N", 0.1667, 0.6667, 0.2397], ["N", 0.3333, 1.0, 0.2397], ["N", 0.1667, 0.1667, 0.2397], ["N", 0.3333, 0.5, 0.2397], ["N", 0.5, 0.8333, 0.2397], ["N", 0.5, 0.3333, 0.2397], ["N", 0.6667, 0.6667, 0.2397], ["N", 0.8333, 1.0, 0.2397], ["N", 0.6667, 0.1667, 0.2397], ["N", 0.8333, 0.5, 0.2397], ["N", 0.0, 0.8333, 0.2397], ["N", 1.0, 0.3333, 0.2397], ["H", 0.3333, 1.0, 0.2618], ["H", 0.1667, 0.1667, 0.2618], ["H", 0.3333, 0.5, 0.2618], ["H", 0.5, 0.8333, 0.2618], ["H", 0.6667, 0.6667, 0.2618], ["H", 0.6667, 0.1667, 0.2618], ["H", 0.8333, 0.5, 0.2618], ["H", 0.0, 0.8333, 0.2618], ["H", 1.0, 0.3333, 0.2618], ["O", 0.6641, 0.8205, 0.6493], ["O", 0.1567, 0.8354, 0.7599], ["O", 0.6032, 0.5516, 0.8191], ["Ti", 0.1905, 0.6897, 0.6719], ["O", 0.0732, 0.3654, 0.8074], ["O", 0.2149, 0.9651, 0.8475], ["Ti", 0.49, 0.3075, 0.675], ["Ga", 0.3239, 0.1378, 0.8289], ["O", 0.6097, 0.8239, 0.813], ["Ti", 0.0325, 0.4297, 0.7182], ["Ti", 0.6605, 0.6497, 0.677], ["O", 0.7807, 0.3839, 0.8083], ["Ga", 0.4999, 0.6753, 0.9447], ["Ga", 0.4863, 0.1152, 0.7688], ["O", 0.7058, 0.341, 0.9617], ["O", 0.2366, 0.1703, 0.7498], ["O", 0.8646, 0.4076, 0.7012], ["Ga", 0.5623, 0.6592, 0.7943], ["Ti", 0.0094, 0.7603, 0.7237], ["Ti", 0.2815, 0.7818, 0.7389], ["O", 0.3261, 0.1596, 0.6516], ["O", 0.7196, 0.2072, 0.907], ["O", 0.1681, 0.407, 0.7449], ["Ga", 0.1507, 0.1599, 0.9442], ["O", 0.3742, 0.5196, 0.7987], ["Ti", 0.8257, 0.1866, 0.8809], ["O", 0.0838, 0.7339, 0.8772], ["O", 0.336, 0.9768, 0.9061], ["O", 0.1689, 0.3345, 0.6499], ["O", 0.1923, 0.5682, 0.9029], ["O", 0.6264, 0.4768, 0.6923], ["Ti", 0.6711, 0.0032, 0.817], ["O", 0.9781, 0.0227, 0.9604], ["Ga", 0.2162, 0.4905, 0.7808], ["O", 0.9162, 0.3735, 0.8621], ["O", 0.4903, 0.6364, 0.6952], ["O", 0.8347, 0.5773, 0.8553], ["O", 0.322, 0.8224, 0.6961], ["O", 0.4118, 0.9814, 0.7398], ["O", 0.9911, 0.5494, 0.6518], ["O", 0.9318, 0.8767, 0.8623], ["O", 0.0509, 0.6109, 0.8228], ["O", 0.5303, 0.5422, 0.9599], ["O", 0.9839, 0.1618, 0.8582], ["O", 0.6987, 0.0826, 0.8537], ["Ti", 0.3249, 0.9878, 0.9439], ["Ti", 0.6865, 0.9822, 0.6665], ["Ga", 0.4698, 0.0046, 0.6993], ["O", 0.0946, 0.1023, 0.6988], ["O", 0.6524, 0.3451, 0.6508], ["O", 0.8135, 0.1623, 0.9611], ["Ti", 0.9512, 0.5447, 0.8806], ["O", 0.6191, 0.0723, 0.7861], ["Ga", 0.0089, 0.1697, 0.6675], ["O", 0.3678, 0.7931, 0.8603], ["O", 0.024, 0.0183, 0.6476], ["O", 0.3295, 0.0702, 0.7921], ["O", 0.4992, 0.7216, 0.9078], ["O", 0.0274, 0.2891, 0.7003], ["O", 0.8556, 0.1035, 0.8033], ["O", 0.8429, 0.1515, 0.6473], ["Ga", 0.7686, 0.3932, 0.7658], ["Ti", 0.1315, 0.4595, 0.9358], ["O", 0.8697, 0.4929, 0.9137], ["O", 0.4874, 0.1771, 0.6965], ["Ti", 0.0488, 0.6806, 0.786], ["O", 0.8374, 0.0296, 0.9049], ["O", 0.4772, 0.0076, 0.9617], ["O", 0.7451, 0.7868, 0.706], ["O", 0.1015, 0.6471, 0.7184], ["Ga", 0.6796, 0.4453, 0.8308], ["O", 0.0065, 0.4746, 0.9605], ["Ti", 0.5772, 0.7631, 0.7283], ["O", 0.1782, 0.8426, 0.6497], ["Ti", 0.8272, 0.1284, 0.7641], ["O", 0.3797, 0.5221, 0.8619], ["O", 0.4957, 0.3031, 0.8395], ["O", 0.8491, 0.0371, 0.6901], ["Ti", 0.1764, 0.2527, 0.7245], ["O", 0.8742, 0.3108, 0.7539], ["O", 0.4155, 0.74, 0.7449], ["Ga", 0.4085, 0.4309, 0.8325], ["O", 0.13, 0.1075, 0.9066], ["O", 0.3292, 0.3534, 0.6976], ["O", 0.0057, 0.8049, 0.806], ["O", 0.7332, 0.953, 0.7457], ["O", 0.1303, 0.8934, 0.7011], ["Ti", 0.8858, 0.9698, 0.7229], ["O", 0.3195, 0.6282, 0.9594], ["Ti", 0.9828, 0.0351, 0.8832], ["Ti", 0.8221, 0.3283, 0.9372], ["O", 0.1755, 0.329, 0.9584], ["O", 0.6095, 0.6741, 0.7566], ["O", 0.1747, 0.8425, 0.9603], ["O", 0.9864, 0.3176, 0.9171], ["O", 0.8992, 0.5828, 0.7624], ["O", 0.8786, 0.6521, 0.698], ["Ti", 0.1435, 0.01, 0.7714], ["O", 0.5865, 0.2977, 0.7601], ["O", 0.7793, 0.6414, 0.6485], ["O", 0.4788, 0.4985, 0.6498], ["O", 0.1992, 0.5334, 0.6921], ["O", 0.9791, 0.1376, 0.7473], ["Ti", 0.0024, 0.7818, 0.8445], ["O", 0.2956, 0.1387, 0.9597], ["O", 0.5942, 0.9406, 0.7013], ["O", 0.2466, 0.2538, 0.8315], ["O", 0.9758, 0.8924, 0.7452], ["O", 0.0707, 0.0612, 0.7986], ["O", 0.3041, 0.6543, 0.6479], ["Ga", 0.2762, 0.8783, 0.8731], ["Ti", 0.3256, 0.4906, 0.6747], ["Ga", 0.0598, 0.1959, 0.8202], ["O", 0.1878, 0.638, 0.7731], ["Ga", 0.1602, 0.0002, 0.6684], ["O", 0.5442, 0.0114, 0.651], ["Ti", 0.8194, 0.496, 0.6749], ["Ga", 0.9526, 0.4183, 0.8229], ["O", 0.665, 0.8447, 0.9604], ["Ti", 0.3631, 0.6514, 0.8812], ["Ga", 0.8094, 0.0086, 0.9447]]}, "structure_after_r2scan": {"lattice_angstrom": [[9.567, 5.524, 0.0], [-9.567, 5.524, 0.0], [0.0, 0.0, 46.02]], "sites_fractional": [["Ga", 0.9996, 0.5063, 0.6111], ["Ga", 0.1681, 0.8338, 0.6094], ["Ga", 0.001, 0.9995, 0.6078], ["Ga", 0.1684, 0.3351, 0.6094], ["Ga", 0.3324, 0.6679, 0.6078], ["Ga", 0.3311, 0.1666, 0.6103], ["Ga", 0.4983, 0.5006, 0.6089], ["Ga", 0.6664, 0.8302, 0.6082], ["Ga", 0.5038, 0.0022, 0.612], ["Ga", 0.6647, 0.3333, 0.6101], ["Ga", 0.8287, 0.6649, 0.6097], ["Ga", 0.8358, 0.1688, 0.6083], ["N", 0.1652, 0.6674, 0.5951], ["N", 0.3373, 0.0023, 0.5966], ["N", 0.1681, 0.1687, 0.5949], ["N", 0.333, 0.5013, 0.5951], ["N", 0.5007, 0.8354, 0.5959], ["N", 0.4979, 0.3327, 0.5962], ["N", 0.664, 0.6648, 0.5947], ["N", 0.8333, 0.9987, 0.5949], ["N", 0.6675, 0.1686, 0.5961], ["N", 0.8313, 0.4992, 0.596], ["N", 0.9985, 0.83, 0.5959], ["N", 0.0021, 0.3396, 0.5965], ["Ga", 0.1658, 0.6665, 0.5531], ["Ga", 0.3346, 0.0006, 0.554], ["Ga", 0.1676, 0.1674, 0.5531], ["Ga", 0.3332, 0.4999, 0.5531], ["Ga", 0.5002, 0.8343, 0.5535], ["Ga", 0.4996, 0.333, 0.5536], ["Ga", 0.6664, 0.6664, 0.5528], ["Ga", 0.8334, 0.9997, 0.5529], ["Ga", 0.6662, 0.1668, 0.5537], ["Ga", 0.8332, 0.4997, 0.5537], ["Ga", 0.9997, 0.8324, 0.5534], ["Ga", 0.0007, 0.335, 0.5538], ["N", 0.0, 0.5, 0.5393], ["N", 0.1667, 0.8333, 0.5393], ["N", 0.0, 0.0, 0.5393], ["N", 0.1667, 0.3333, 0.5393], ["N", 0.3333, 0.6667, 0.5393], ["N", 0.3333, 0.1667, 0.5393], ["N", 0.5, 0.5, 0.5393], ["N", 0.6667, 0.8333, 0.5393], ["N", 0.5, 0.0, 0.5393], ["N", 0.6667, 0.3333, 0.5393], ["N", 0.8333, 0.6667, 0.5393], ["N", 0.8333, 0.1667, 0.5393], ["Ga", 0.0, 0.5, 0.4968], ["Ga", 0.1667, 0.8333, 0.4968], ["Ga", 0.0, 0.0, 0.4968], ["Ga", 0.1667, 0.3333, 0.4968], ["Ga", 0.3333, 0.6667, 0.4968], ["Ga", 0.3333, 0.1667, 0.4968], ["Ga", 0.5, 0.5, 0.4968], ["Ga", 0.6667, 0.8333, 0.4968], ["Ga", 0.5, 0.0, 0.4968], ["Ga", 0.6667, 0.3333, 0.4968], ["Ga", 0.8333, 0.6667, 0.4968], ["Ga", 0.8333, 0.1667, 0.4968], ["N", 0.1667, 0.6667, 0.4829], ["N", 0.3333, 1.0, 0.4829], ["N", 0.1667, 0.1667, 0.4829], ["N", 0.3333, 0.5, 0.4829], ["N", 0.5, 0.8333, 0.4829], ["N", 0.5, 0.3333, 0.4829], ["N", 0.6667, 0.6667, 0.4829], ["N", 0.8333, 1.0, 0.4829], ["N", 0.6667, 0.1667, 0.4829], ["N", 0.8333, 0.5, 0.4829], ["N", 0.0, 0.8333, 0.4829], ["N", 1.0, 0.3333, 0.4829], ["Ga", 0.1667, 0.6667, 0.4404], ["Ga", 0.3333, 1.0, 0.4404], ["Ga", 0.1667, 0.1667, 0.4404], ["Ga", 0.3333, 0.5, 0.4404], ["Ga", 0.5, 0.8333, 0.4404], ["Ga", 0.5, 0.3333, 0.4404], ["Ga", 0.6667, 0.6667, 0.4404], ["Ga", 0.8333, 1.0, 0.4404], ["Ga", 0.6667, 0.1667, 0.4404], ["Ga", 0.8333, 0.5, 0.4404], ["Ga", 0.0, 0.8333, 0.4404], ["Ga", 1.0, 0.3333, 0.4404], ["N", 0.0, 0.5, 0.4265], ["N", 0.1667, 0.8333, 0.4265], ["N", 0.0, 0.0, 0.4265], ["N", 0.1667, 0.3333, 0.4265], ["N", 0.3333, 0.6667, 0.4265], ["N", 0.3333, 0.1667, 0.4265], ["N", 0.5, 0.5, 0.4265], ["N", 0.6667, 0.8333, 0.4265], ["N", 0.5, 0.0, 0.4265], ["N", 0.6667, 0.3333, 0.4265], ["N", 0.8333, 0.6667, 0.4265], ["N", 0.8333, 0.1667, 0.4265], ["Ga", 0.0, 0.5, 0.3839], ["Ga", 0.1667, 0.8333, 0.3839], ["Ga", 0.0, 0.0, 0.3839], ["Ga", 0.1667, 0.3333, 0.3839], ["Ga", 0.3333, 0.6667, 0.3839], ["Ga", 0.3333, 0.1667, 0.3839], ["Ga", 0.5, 0.5, 0.3839], ["Ga", 0.6667, 0.8333, 0.3839], ["Ga", 0.5, 0.0, 0.3839], ["Ga", 0.6667, 0.3333, 0.3839], ["Ga", 0.8333, 0.6667, 0.3839], ["Ga", 0.8333, 0.1667, 0.3839], ["N", 0.1667, 0.6667, 0.37], ["N", 0.3333, 1.0, 0.37], ["N", 0.1667, 0.1667, 0.37], ["N", 0.3333, 0.5, 0.37], ["N", 0.5, 0.8333, 0.37], ["N", 0.5, 0.3333, 0.37], ["N", 0.6667, 0.6667, 0.37], ["N", 0.8333, 1.0, 0.37], ["N", 0.6667, 0.1667, 0.37], ["N", 0.8333, 0.5, 0.37], ["N", 0.0, 0.8333, 0.37], ["N", 1.0, 0.3333, 0.37], ["H", 0.3333, 1.0, 0.3479], ["H", 0.1667, 0.1667, 0.3479], ["H", 0.3333, 0.5, 0.3479], ["H", 0.5, 0.8333, 0.3479], ["H", 0.6667, 0.6667, 0.3479], ["H", 0.6667, 0.1667, 0.3479], ["H", 0.8333, 0.5, 0.3479], ["H", 0.0, 0.8333, 0.3479], ["H", 1.0, 0.3333, 0.3479], ["Ga", 0.0037, 0.4988, 0.9996], ["Ga", 0.1689, 0.8319, 0.9997], ["Ga", 0.9969, 0.0012, 0.0004], ["Ga", 0.1696, 0.334, 1.0], ["Ga", 0.3326, 0.6626, 0.9986], ["Ga", 0.3327, 0.1643, 0.0004], ["Ga", 0.5008, 0.5007, 0.998], ["Ga", 0.6674, 0.8352, 0.001], ["Ga", 0.5004, 0.9995, 0.0007], ["Ga", 0.6675, 0.3308, 0.9993], ["Ga", 0.8318, 0.6654, 0.0064], ["Ga", 0.8317, 0.1678, 0.0006], ["N", 0.1676, 0.6654, 0.0136], ["N", 0.3323, 0.9994, 0.0149], ["N", 0.1661, 0.1656, 0.0138], ["N", 0.3344, 0.4976, 0.0142], ["N", 0.4983, 0.8306, 0.0137], ["N", 0.5012, 0.3332, 0.0125], ["N", 0.6674, 0.6683, 0.0149], ["N", 0.8326, 0.001, 0.0146], ["N", 0.666, 0.1661, 0.0149], ["N", 0.8366, 0.5004, 0.0137], ["N", 0.0006, 0.8345, 0.0131], ["N", 0.0018, 0.332, 0.0141], ["Ga", 0.1674, 0.6664, 0.0559], ["Ga", 0.3336, 0.0003, 0.0566], ["Ga", 0.1671, 0.1674, 0.0563], ["Ga", 0.3334, 0.4998, 0.0561], ["Ga", 0.499, 0.8327, 0.0561], ["Ga", 0.5002, 0.3336, 0.0555], ["Ga", 0.665, 0.6667, 0.0572], ["Ga", 0.833, 0.0004, 0.0567], ["Ga", 0.6663, 0.1662, 0.0566], ["Ga", 0.834, 0.4984, 0.0568], ["Ga", 0.0018, 0.8351, 0.0567], ["Ga", 0.0006, 0.3329, 0.0563], ["N", 0.0, 0.5, 0.0703], ["N", 0.1667, 0.8333, 0.0703], ["N", 0.0, 0.0, 0.0703], ["N", 0.1667, 0.3333, 0.0703], ["N", 0.3333, 0.6667, 0.0703], ["N", 0.3333, 0.1667, 0.0703], ["N", 0.5, 0.5, 0.0703], ["N", 0.6667, 0.8333, 0.0703], ["N", 0.5, 0.0, 0.0703], ["N", 0.6667, 0.3333, 0.0703], ["N", 0.8333, 0.6667, 0.0703], ["N", 0.8333, 0.1667, 0.0703], ["Ga", 0.0, 0.5, 0.1129], ["Ga", 0.1667, 0.8333, 0.1129], ["Ga", 0.0, 0.0, 0.1129], ["Ga", 0.1667, 0.3333, 0.1129], ["Ga", 0.3333, 0.6667, 0.1129], ["Ga", 0.3333, 0.1667, 0.1129], ["Ga", 0.5, 0.5, 0.1129], ["Ga", 0.6667, 0.8333, 0.1129], ["Ga", 0.5, 0.0, 0.1129], ["Ga", 0.6667, 0.3333, 0.1129], ["Ga", 0.8333, 0.6667, 0.1129], ["Ga", 0.8333, 0.1667, 0.1129], ["N", 0.1667, 0.6667, 0.1268], ["N", 0.3333, 1.0, 0.1268], ["N", 0.1667, 0.1667, 0.1268], ["N", 0.3333, 0.5, 0.1268], ["N", 0.5, 0.8333, 0.1268], ["N", 0.5, 0.3333, 0.1268], ["N", 0.6667, 0.6667, 0.1268], ["N", 0.8333, 1.0, 0.1268], ["N", 0.6667, 0.1667, 0.1268], ["N", 0.8333, 0.5, 0.1268], ["N", 0.0, 0.8333, 0.1268], ["N", 1.0, 0.3333, 0.1268], ["Ga", 0.1667, 0.6667, 0.1693], ["Ga", 0.3333, 1.0, 0.1693], ["Ga", 0.1667, 0.1667, 0.1693], ["Ga", 0.3333, 0.5, 0.1693], ["Ga", 0.5, 0.8333, 0.1693], ["Ga", 0.5, 0.3333, 0.1693], ["Ga", 0.6667, 0.6667, 0.1693], ["Ga", 0.8333, 1.0, 0.1693], ["Ga", 0.6667, 0.1667, 0.1693], ["Ga", 0.8333, 0.5, 0.1693], ["Ga", 0.0, 0.8333, 0.1693], ["Ga", 1.0, 0.3333, 0.1693], ["N", 0.0, 0.5, 0.1832], ["N", 0.1667, 0.8333, 0.1832], ["N", 0.0, 0.0, 0.1832], ["N", 0.1667, 0.3333, 0.1832], ["N", 0.3333, 0.6667, 0.1832], ["N", 0.3333, 0.1667, 0.1832], ["N", 0.5, 0.5, 0.1832], ["N", 0.6667, 0.8333, 0.1832], ["N", 0.5, 0.0, 0.1832], ["N", 0.6667, 0.3333, 0.1832], ["N", 0.8333, 0.6667, 0.1832], ["N", 0.8333, 0.1667, 0.1832], ["Ga", 0.0, 0.5, 0.2257], ["Ga", 0.1667, 0.8333, 0.2257], ["Ga", 0.0, 0.0, 0.2257], ["Ga", 0.1667, 0.3333, 0.2257], ["Ga", 0.3333, 0.6667, 0.2257], ["Ga", 0.3333, 0.1667, 0.2257], ["Ga", 0.5, 0.5, 0.2257], ["Ga", 0.6667, 0.8333, 0.2257], ["Ga", 0.5, 0.0, 0.2257], ["Ga", 0.6667, 0.3333, 0.2257], ["Ga", 0.8333, 0.6667, 0.2257], ["Ga", 0.8333, 0.1667, 0.2257], ["N", 0.1667, 0.6667, 0.2397], ["N", 0.3333, 1.0, 0.2397], ["N", 0.1667, 0.1667, 0.2397], ["N", 0.3333, 0.5, 0.2397], ["N", 0.5, 0.8333, 0.2397], ["N", 0.5, 0.3333, 0.2397], ["N", 0.6667, 0.6667, 0.2397], ["N", 0.8333, 1.0, 0.2397], ["N", 0.6667, 0.1667, 0.2397], ["N", 0.8333, 0.5, 0.2397], ["N", 0.0, 0.8333, 0.2397], ["N", 1.0, 0.3333, 0.2397], ["H", 0.3333, 1.0, 0.2618], ["H", 0.1667, 0.1667, 0.2618], ["H", 0.3333, 0.5, 0.2618], ["H", 0.5, 0.8333, 0.2618], ["H", 0.6667, 0.6667, 0.2618], ["H", 0.6667, 0.1667, 0.2618], ["H", 0.8333, 0.5, 0.2618], ["H", 0.0, 0.8333, 0.2618], ["H", 1.0, 0.3333, 0.2618], ["O", 0.6685, 0.8204, 0.6489], ["O", 0.1647, 0.8291, 0.7582], ["O", 0.6107, 0.5374, 0.816], ["Ti", 0.1935, 0.6869, 0.6716], ["O", 0.0865, 0.3677, 0.8076], ["O", 0.2409, 0.9601, 0.8473], ["Ti", 0.4937, 0.305, 0.6752], ["Ga", 0.339, 0.1355, 0.8274], ["O", 0.6286, 0.8213, 0.8129], ["Ti", 0.0369, 0.422, 0.7174], ["Ti", 0.6593, 0.6459, 0.6758], ["O", 0.7908, 0.3734, 0.8078], ["Ga", 0.5107, 0.6753, 0.9449], ["Ga", 0.4944, 0.1066, 0.7682], ["O", 0.7122, 0.339, 0.9614], ["O", 0.2422, 0.1585, 0.7488], ["O", 0.8745, 0.4006, 0.6993], ["Ga", 0.5745, 0.6561, 0.7937], ["Ti", 0.0191, 0.7558, 0.7235], ["Ti", 0.2909, 0.7773, 0.7379], ["O", 0.3325, 0.161, 0.6513], ["O", 0.7311, 0.2063, 0.9069], ["O", 0.1781, 0.4033, 0.7445], ["Ga", 0.1579, 0.1581, 0.9441], ["O", 0.3848, 0.5213, 0.7988], ["Ti", 0.839, 0.1882, 0.881], ["O", 0.0937, 0.7251, 0.8762], ["O", 0.3418, 0.9708, 0.9065], ["O", 0.1751, 0.3314, 0.6495], ["O", 0.2291, 0.5606, 0.9043], ["O", 0.6317, 0.4765, 0.6916], ["Ti", 0.6835, 0.0002, 0.8169], ["O", 0.9853, 0.0215, 0.9602], ["Ga", 0.228, 0.4888, 0.7801], ["O", 0.9297, 0.375, 0.8623], ["O", 0.4927, 0.6351, 0.6945], ["O", 0.8124, 0.5479, 0.8573], ["O", 0.3306, 0.8175, 0.6955], ["O", 0.4209, 0.9764, 0.7388], ["O", 0.9951, 0.55, 0.6509], ["O", 0.9619, 0.8842, 0.8608], ["O", 0.0475, 0.612, 0.8236], ["O", 0.5361, 0.5392, 0.9603], ["O", 0.9984, 0.1633, 0.8582], ["O", 0.7142, 0.0833, 0.8534], ["Ti", 0.3303, 0.9864, 0.9443], ["Ti", 0.6941, 0.9817, 0.6665], ["Ga", 0.477, 0.0012, 0.6977], ["O", 0.1067, 0.0994, 0.6978], ["O", 0.6556, 0.3434, 0.6505], ["O", 0.8237, 0.1624, 0.9607], ["Ti", 0.941, 0.5401, 0.879], ["O", 0.6257, 0.063, 0.7861], ["Ga", 0.0167, 0.1658, 0.6672], ["O", 0.3828, 0.7833, 0.8609], ["O", 0.031, 0.016, 0.647], ["O", 0.3365, 0.0616, 0.7913], ["O", 0.5297, 0.7218, 0.9075], ["O", 0.0364, 0.2806, 0.7005], ["O", 0.8668, 0.1037, 0.8028], ["O", 0.8496, 0.1501, 0.6475], ["Ga", 0.7778, 0.385, 0.766], ["Ti", 0.1424, 0.4546, 0.9356], ["O", 0.8789, 0.4927, 0.9144], ["O", 0.4917, 0.1727, 0.6959], ["Ti", 0.059, 0.6766, 0.7853], ["O", 0.8479, 0.0273, 0.9045], ["O", 0.4828, 0.0058, 0.9617], ["O", 0.7498, 0.7796, 0.7052], ["O", 0.1114, 0.6421, 0.7185], ["Ga", 0.6844, 0.4314, 0.8297], ["O", 0.0156, 0.4725, 0.9603], ["Ti", 0.5842, 0.7581, 0.728], ["O", 0.1849, 0.8417, 0.6493], ["Ti", 0.8366, 0.1227, 0.7635], ["O", 0.406, 0.5167, 0.8619], ["O", 0.5053, 0.2908, 0.8387], ["O", 0.8576, 0.0284, 0.6893], ["Ti", 0.1851, 0.247, 0.7244], ["O", 0.8821, 0.3039, 0.7527], ["O", 0.421, 0.7304, 0.7448], ["Ga", 0.421, 0.4256, 0.831], ["O", 0.1425, 0.1098, 0.9064], ["O", 0.3365, 0.3521, 0.6973], ["O", 0.0403, 0.8208, 0.804], ["O", 0.7407, 0.9461, 0.7456], ["O", 0.1373, 0.8865, 0.7004], ["Ti", 0.8916, 0.9624, 0.7224], ["O", 0.3326, 0.633, 0.9595], ["Ti", 0.9948, 0.0351, 0.8829], ["Ti", 0.8324, 0.3318, 0.9369], ["O", 0.1834, 0.3268, 0.9586], ["O", 0.6175, 0.6676, 0.7557], ["O", 0.1796, 0.8409, 0.9603], ["O", 0.9974, 0.3173, 0.9162], ["O", 0.9073, 0.5754, 0.7628], ["O", 0.8877, 0.6433, 0.6984], ["Ti", 0.1476, 0.0009, 0.7714], ["O", 0.5954, 0.2896, 0.7598], ["O", 0.7843, 0.6402, 0.6486], ["O", 0.4824, 0.499, 0.6492], ["O", 0.1976, 0.526, 0.6905], ["O", 0.9867, 0.1306, 0.7465], ["Ti", 0.0534, 0.8096, 0.8428], ["O", 0.3018, 0.1374, 0.9599], ["O", 0.6046, 0.9414, 0.7015], ["O", 0.2588, 0.2493, 0.8305], ["O", 0.9809, 0.8847, 0.7449], ["O", 0.0793, 0.0627, 0.7978], ["O", 0.3065, 0.6524, 0.6475], ["Ga", 0.2895, 0.8618, 0.8754], ["Ti", 0.3289, 0.4868, 0.6743], ["Ga", 0.0716, 0.1965, 0.8199], ["O", 0.1963, 0.6349, 0.774], ["Ga", 0.1675, 0.9999, 0.6685], ["O", 0.548, 0.0085, 0.6513], ["Ti", 0.8245, 0.4933, 0.6744], ["Ga", 0.9643, 0.4179, 0.8232], ["O", 0.6737, 0.8457, 0.9605], ["Ti", 0.391, 0.6455, 0.8815], ["Ga", 0.8174, 0.0082, 0.9442]]}, "definitions": "The barrier for holes is the channel's valence edge less the insulator's, and that for electrons is the insulator's conduction edge less the channel's. By our own rule, the glass's valence edge passes over one filled level for every 20 anions, which in oxides usually puts it 0.2 to 0.7 eV under the highest, and with nitrogen can put it further. Its conduction edge passes over up to as many empty levels that are spread over fewer than ten atoms.", "notes_on_the_results": {"known_limit": "Against 12 measured cases on GaN and SiC, ten of this method's conduction edges were within about 0.8 eV, as often high as low. MgO's was about 3 eV too low, and that of an oxide of Al and Ti 1.5 eV too high. So a change in the barrier for electrons between insulators was no better than predicting none. "}, "run_times": ["r²SCAN and HSE06 on the channel's crystal (4 atoms): 11 s on 16 vCPUs (Intel Xeon).", "melt, quench and vibrations of the glass with PET-MAD, 6 runs (112 atoms): 2,426 to 2,593 s each on 4 vCPUs (AMD EPYC).", "r²SCAN relaxation of the glass in the DFT code, 6 runs (112 atoms): 169 to 519 s each on 16 vCPUs (AMD EPYC).", "levels of the glass in the DFT code, once with HSE06 and twice with dielectric-dependent PBE0, 6 runs (112 atoms): 354 to 638 s each on 16 vCPUs (AMD EPYC).", "melt and quench of the insulator on the channel with PET-MAD, 10 runs (289 atoms): 743 to 1,578 s each on 16 vCPUs (AMD EPYC, Intel Xeon).", "r²SCAN relaxation of the stack in the DFT code, 10 runs (379 atoms): 341 to 715 s each on 16 vCPUs (AMD EPYC)."]}